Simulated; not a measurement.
{"formula": "Sr2LaV3O9", "space_group": "C2/m", "property": "infrared spectrum", "method": {"name": "r²SCAN+U (U = 1 eV on V), from the harmonic vibrations at Γ and the Born charges, with those charges from Berry phases, and with the electronic permittivity in HSE06", "program": "dft", "known_error": "In our tests of r²SCAN on 200 measured infrared and Raman lines of 41 crystals, half of the frequencies were within 1.6% and nine in ten within 7%, soft ones worst, but no intensity was compared with a measurement; none of those tests was on a magnet."}, "notes": ["In our tests HSE06's electronic permittivity was 5% below the measured one in MnO, and 7 to 25% below PBEsol+U's in four oxides.", "By symmetry, the optical modes are 9Ag + 6Bg, seen in Raman spectra alone; and 11Au + 16Bu, seen in infrared spectra alone.", "Only a few kinds of bond are examined in naming a mode's motion, so it may also stretch others.", "The lines are at their harmonic, transverse frequencies, and a negative one is imaginary. Stability away from Γ wasn't calculated. Intensities are areas, averaged over directions and for a mole of the formula as it's written. A relative one has the largest as 100, and is null where symmetry forbids the line. Brackets give the direction of the field that is absorbed. Only the main shares of the kinetic energy are given.", "The remaining notes are on the crystal's structure and ground state.", "In our tests on oxides, the gap in r²SCAN with a U missed measured ones by 0.5 eV on average, and was about as often too wide as too narrow.", "r²SCAN+U can choose the wrong magnetic order, or give one to a crystal that really has none.", "With a U, an order of the d orbitals can distort a crystal far more than it really does."], "caution": "Some of these results are doubtful; see the notes after them.", "values": {"infrared_active_lines": 27, "strongest_line_cm-1": null, "as_calculated_for_the_unstable_structure": {"strongest_line_cm-1": 329, "its_intensity_km_per_mol": 3865, "total_intensity_km_per_mol": 25260, "highest_polar_longitudinal_frequency_cm-1": 824, "lines": [{"frequency_cm-1": -46, "symmetry": "Au (∥ b)", "relative_intensity": 1, "raman_active": false, "kinetic_energy": "O 99%"}, {"frequency_cm-1": 71, "symmetry": "Bu (⊥ b)", "relative_intensity": 23, "raman_active": false, "kinetic_energy": "O 48%, La 47%"}, {"frequency_cm-1": 95, "symmetry": "Au (∥ b)", "relative_intensity": 11, "raman_active": false, "kinetic_energy": "La 73%"}, {"frequency_cm-1": 100, "symmetry": "Bu (⊥ b)", "relative_intensity": 3, "raman_active": false, "kinetic_energy": "O 45%, La 39%"}, {"frequency_cm-1": 106, "symmetry": "Bu (⊥ b)", "relative_intensity": 0, "raman_active": false, "kinetic_energy": "La 54%, Sr 21%, O 18%"}, {"frequency_cm-1": 114, "symmetry": "Bg", "relative_intensity": null, "raman_active": true, "kinetic_energy": "Sr 63%, O 31%"}, {"frequency_cm-1": 118, "symmetry": "Ag", "relative_intensity": null, "raman_active": true, "kinetic_energy": "Sr 88%"}, {"frequency_cm-1": 121, "symmetry": "Au (∥ b)", "relative_intensity": 0, "raman_active": false, "kinetic_energy": "O 89%"}, {"frequency_cm-1": 130, "symmetry": "Ag", "relative_intensity": null, "raman_active": true, "kinetic_energy": "Sr 89%"}, {"frequency_cm-1": 138, "symmetry": "Bu (⊥ b)", "relative_intensity": 20, "raman_active": false, "kinetic_energy": "Sr 53%, O 28%, V 15%"}, {"frequency_cm-1": 145, "symmetry": "Au (∥ b)", "relative_intensity": 19, "raman_active": false, "kinetic_energy": "Sr 61%, O 26%"}, {"frequency_cm-1": 152, "symmetry": "Bg", "relative_intensity": null, "raman_active": true, "kinetic_energy": "O 62%, Sr 36%"}, {"frequency_cm-1": 152, "symmetry": "Bu (⊥ b)", "relative_intensity": 16, "raman_active": false, "kinetic_energy": "Sr 58%, O 26%"}, {"frequency_cm-1": 153, "symmetry": "Ag", "relative_intensity": null, "raman_active": true, "kinetic_energy": "O 79%, Sr 18%"}, {"frequency_cm-1": 161, "symmetry": "Bg", "relative_intensity": null, "raman_active": true, "kinetic_energy": "O 100%"}, {"frequency_cm-1": 259, "symmetry": "Bu (⊥ b)", "relative_intensity": 36, "raman_active": false, "kinetic_energy": "O 79%, V 20%"}, {"frequency_cm-1": 266, "symmetry": "Au (∥ b)", "relative_intensity": 2, "raman_active": false, "kinetic_energy": "O 98%"}, {"frequency_cm-1": 285, "symmetry": "Au (∥ b)", "relative_intensity": 3, "raman_active": false, "kinetic_energy": "O 98%"}, {"frequency_cm-1": 299, "symmetry": "Bu (⊥ b)", "relative_intensity": 79, "raman_active": false, "kinetic_energy": "O 60%, V 37%"}, {"frequency_cm-1": 326, "symmetry": "Bu (⊥ b)", "relative_intensity": 98, "raman_active": false, "kinetic_energy": "V 57%, O 42%", "motion": "stretches V–O"}, {"frequency_cm-1": 329, "symmetry": "Au (∥ b)", "relative_intensity": 100, "raman_active": false, "kinetic_energy": "V 54%, O 45%", "motion": "stretches V–O"}, {"frequency_cm-1": 332, "symmetry": "Ag", "relative_intensity": null, "raman_active": true, "kinetic_energy": "V 68%, O 30%"}, {"frequency_cm-1": 339, "symmetry": "Bu (⊥ b)", "relative_intensity": 5, "raman_active": false, "kinetic_energy": "V 63%, O 34%"}, {"frequency_cm-1": 347, "symmetry": "Bg", "relative_intensity": null, "raman_active": true, "kinetic_energy": "V 58%, O 41%"}, {"frequency_cm-1": 348, "symmetry": "Bu (⊥ b)", "relative_intensity": 10, "raman_active": false, "kinetic_energy": "V 83%, O 16%"}, {"frequency_cm-1": 354, "symmetry": "Au (∥ b)", "relative_intensity": 10, "raman_active": false, "kinetic_energy": "V 82%, O 16%"}, {"frequency_cm-1": 354, "symmetry": "Ag", "relative_intensity": null, "raman_active": true, "kinetic_energy": "V 59%, O 40%"}, {"frequency_cm-1": 398, "symmetry": "Bu (⊥ b)", "relative_intensity": 0, "raman_active": false, "kinetic_energy": "O 81%, V 17%"}, {"frequency_cm-1": 417, "symmetry": "Bg", "relative_intensity": null, "raman_active": true, "kinetic_energy": "O 68%, V 31%"}, {"frequency_cm-1": 418, "symmetry": "Ag", "relative_intensity": null, "raman_active": true, "kinetic_energy": "O 73%, V 26%"}, {"frequency_cm-1": 424, "symmetry": "Au (∥ b)", "relative_intensity": 0, "raman_active": false, "kinetic_energy": "O 95%"}, {"frequency_cm-1": 449, "symmetry": "Bu (⊥ b)", "relative_intensity": 5, "raman_active": false, "kinetic_energy": "O 87%"}, {"frequency_cm-1": 472, "symmetry": "Ag", "relative_intensity": null, "raman_active": true, "kinetic_energy": "O 75%, V 24%"}, {"frequency_cm-1": 526, "symmetry": "Bu (⊥ b)", "relative_intensity": 12, "raman_active": false, "kinetic_energy": "O 97%", "motion": "stretches V–O"}, {"frequency_cm-1": 557, "symmetry": "Au (∥ b)", "relative_intensity": 43, "raman_active": false, "kinetic_energy": "O 99%", "motion": "stretches V–O"}, {"frequency_cm-1": 564, "symmetry": "Bu (⊥ b)", "relative_intensity": 53, "raman_active": false, "kinetic_energy": "O 99%", "motion": "stretches V–O"}, {"frequency_cm-1": 568, "symmetry": "Bg", "relative_intensity": null, "raman_active": true, "kinetic_energy": "O 98%", "motion": "stretches V–O"}, {"frequency_cm-1": 575, "symmetry": "Au (∥ b)", "relative_intensity": 11, "raman_active": false, "kinetic_energy": "O 98%", "motion": "stretches V–O"}, {"frequency_cm-1": 628, "symmetry": "Bu (⊥ b)", "relative_intensity": 76, "raman_active": false, "kinetic_energy": "O 92%", "motion": "stretches V–O"}, {"frequency_cm-1": 644, "symmetry": "Ag", "relative_intensity": null, "raman_active": true, "kinetic_energy": "O 94%", "motion": "stretches V–O"}, {"frequency_cm-1": 696, "symmetry": "Ag", "relative_intensity": null, "raman_active": true, "kinetic_energy": "O 94%", "motion": "stretches V–O"}, {"frequency_cm-1": 737, "symmetry": "Bu (⊥ b)", "relative_intensity": 17, "raman_active": false, "kinetic_energy": "O 99%", "motion": "stretches V–O"}]}}, "structure": {"cell": {"a": 9.416, "b": 5.525, "c": 6.722, "beta": 91.05}, "sites": [["Sr", "4i", 0.3333, 0, 0.3314], ["La", "2a", 0, 0, 0], ["V", "2c", 0, 0, 0.5], ["V", "4i", 0.3329, 0, 0.8275], ["O", "2b", 0, 0.5, 0], ["O", "4e", 0.25, 0.25, 0], ["O", "4i", 0.1754, 0, 0.67], ["O", "8j", 0.0761, 0.2457, 0.3239]], "relaxed_in": "r²SCAN+U (U = 1 eV on V)", "starting_structure": "a guess, made by putting other elements into another crystal's structure, and relaxing or resizing it with learned potentials"}, "ground_state": {"method": "r²SCAN+U", "program": "dft", "energy_above_hull_meV_per_atom": 8, "magnetic_order": "antiferromagnetic"}, "notes_on_the_results": {"notes": ["The second strongest line, at 326 cm⁻¹, is 98% as strong as the strongest, so a small error could make them change places. No line or strength counts as a value, since the structure is unstable.", "The Born charges, as means over directions and each element's atoms, are 2.55 for Sr, 4.57 for La, 5.41 for V and −2.88 for O. A line's dipole needn't follow from the mean Born charges, since their principal values run from −1.42 to 8.56 for V and from −7.44 to −1.54 for O.", "An imaginary frequency means that in r²SCAN+U the crystal would distort along that vibration. Moving the atoms along the vibration at 46i cm⁻¹ would lower the space group to C2.", "The remaining notes are on the crystal's structure and ground state.", "The crystal's relaxation began in space group P-3m1 with 15 atoms in the primitive cell, and didn't keep that symmetry."]}, "run_times": {"this_property": ["r²SCAN+U finite-difference Γ-point phonons with their ground state (30 atoms, 120 k-points, spin-polarised): 34 min on 16 vCPUs (AMD EPYC).", "r²SCAN+U single point with Berry-phase polarisation, 28 runs (30 atoms, 147 k-points, spin-polarised): 33 s to 3.9 min each on 16 vCPUs, summing to 58 min.", "HSE06 single point (30 atoms, 24 k-points, spin-polarised): 20 min on 16 vCPUs (Intel Xeon).", "HSE06 DFPT permittivity and Born charges with their ground state (30 atoms, 24 k-points, spin-polarised): 94 min on 32 vCPUs (Intel Xeon).", "Together these used 80 vCPU-hours."]}}